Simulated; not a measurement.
{"formula": "CuScSnS4", "space_group": "Imma", "property": "phonon spectrum", "method": {"name": "harmonic phonons by finite displacements in r²SCAN", "program": "The DFT code for the forces and phonopy 4.13 for the dynamical matrices, with our own scripts for the force constants, their interpolation and the sums", "known_error": "In our tests of r²SCAN on insulators without moments, the highest optical frequency at Γ, without any longitudinal shift, was typically 1.3% from the measured one (91 crystals) and the entropy at 298 K 1.2% (62), with nine in ten within about 6 and 4%, but one soft polar mode was 30% too low. Those tests had phonopy's usual interpolation, and not this one, which hasn't been tested against measurement. It's least sure for the softest sound waves, which it can make too stiff or too soft, and so for the displacements, above all in layers, chains or molecules."}, "notes": ["The force constants are from frozen waves at 5 distinct wavevectors, on a superlattice that is at least 14 Å across.", "The sums over the modes are given whether or not the crystal survives to each temperature, and leave out anharmonicity and thermal expansion.", "An instability between the calculated wavevectors could be missed, as could a weak one to a uniform strain.", "The Debye temperature is that of a Debye spectrum with the same mean frequency, and can lie far from the usual one, which rests on the sound waves.", "Wavevectors q are in the reciprocal axes of the conventional cell.", "The values leave out spin–orbit coupling.", "The remaining notes are on the crystal's structure and ground state.", "r²SCAN puts Cu's and Ag's filled d levels too high, so such a compound's gap is typically 0.6 to 1.1 eV too narrow, and can close."], "caution": "Some of these results are doubtful; see the notes after them.", "values": {"has_imaginary_modes": false, "highest_frequency_cm-1": 388, "optical_frequencies_at_gamma_cm-1": [65, 70, 82, 86, 89, 93, 101, 109, 114, 119, 125, 173, 186, 191, 196, 204, 207, 213, 216, 228, 235, 236, 239, 244, 248, 250, 258, 262, 270, 279, 287, 303, 306, 308, 330, 336, 353, 357, 367], "frequencies_at_zone_boundary_cm-1": {"q = (0, 1/2, 1/2)": [55, 56, 62, 71, 72, 87, 88, 103, 109, 112, 113, 130, 134, 136, 164, 164, 181, 204, 213, 217, 223, 227, 229, 231, 236, 242, 247, 251, 270, 275, 278, 278, 279, 282, 299, 303, 320, 321, 325, 341, 344, 388], "q = (1/2, 0, 1/2)": [55, 56, 67, 73, 81, 85, 89, 93, 96, 100, 103, 139, 144, 164, 165, 177, 179, 197, 204, 210, 214, 223, 231, 235, 240, 244, 248, 254, 268, 269, 272, 276, 291, 296, 305, 313, 317, 318, 328, 333, 362, 370], "q = (0, 0, 1)": [64, 66, 74, 78, 83, 85, 94, 97, 100, 120, 122, 127, 133, 151, 153, 164, 178, 201, 216, 216, 226, 230, 231, 242, 242, 244, 249, 262, 263, 266, 276, 277, 279, 283, 306, 309, 310, 320, 338, 345, 346, 360], "q = (1/2, 1/2, 0)": [70, 70, 72, 72, 87, 87, 100, 100, 109, 109, 120, 120, 151, 151, 156, 156, 188, 188, 201, 201, 233, 233, 240, 240, 241, 241, 259, 259, 264, 264, 266, 266, 292, 292, 308, 308, 327, 327, 339, 339, 347, 347]}, "dispersion_cm-1": {"(ζ, 0, 0)": {"ζ = 0": [0, 0, 0, 65, 70, 82, 86, 89, 93, 101, 109, 114, 119, 125, 173, 186, 191, 196, 204, 207, 213, 216, 228, 235, 236, 239, 244, 248, 250, 258, 262, 270, 279, 287, 303, 306, 308, 330, 336, 353, 357, 367], "ζ = 1/2*": [51, 63, 76, 80, 80, 86, 88, 89, 92, 102, 110, 127, 144, 161, 161, 178, 185, 193, 205, 207, 219, 223, 230, 238, 240, 245, 254, 255, 264, 267, 267, 278, 288, 295, 299, 315, 320, 326, 327, 339, 359, 360], "ζ = 1": [64, 66, 74, 78, 83, 85, 94, 97, 100, 120, 122, 127, 133, 151, 153, 164, 178, 201, 216, 216, 226, 230, 231, 242, 242, 244, 249, 262, 263, 266, 276, 277, 279, 283, 306, 309, 310, 320, 338, 345, 346, 360]}, "(0, ζ, 0)": {"ζ = 0": [0, 0, 0, 65, 70, 82, 86, 89, 93, 101, 109, 114, 119, 125, 173, 186, 191, 196, 204, 207, 213, 216, 228, 235, 236, 239, 244, 248, 250, 258, 262, 270, 279, 287, 303, 306, 308, 330, 336, 353, 357, 367], "ζ = 1/2*": [51, 64, 67, 79, 79, 91, 94, 99, 105, 109, 116, 119, 129, 132, 164, 168, 182, 207, 211, 213, 221, 231, 231, 233, 242, 244, 248, 254, 258, 271, 271, 274, 281, 285, 303, 306, 316, 318, 338, 339, 345, 379], "ζ = 1": [64, 66, 74, 78, 83, 85, 94, 97, 100, 120, 122, 127, 133, 151, 153, 164, 178, 201, 216, 216, 226, 230, 231, 242, 242, 244, 249, 262, 263, 266, 276, 277, 279, 283, 306, 309, 310, 320, 338, 345, 346, 360]}, "(0, 0, ζ)": {"ζ = 0": [0, 0, 0, 65, 70, 82, 86, 89, 93, 101, 109, 114, 119, 125, 173, 186, 191, 196, 204, 207, 213, 216, 228, 235, 236, 239, 244, 248, 250, 258, 262, 270, 279, 287, 303, 306, 308, 330, 336, 353, 357, 367], "ζ = 1/2*": [45, 48, 73, 77, 78, 78, 89, 91, 93, 104, 105, 125, 125, 134, 166, 182, 189, 203, 212, 214, 215, 223, 230, 236, 238, 240, 251, 252, 253, 269, 270, 276, 283, 283, 300, 306, 311, 326, 328, 351, 359, 364], "ζ = 1": [64, 66, 74, 78, 83, 85, 94, 97, 100, 120, 122, 127, 133, 151, 153, 164, 178, 201, 216, 216, 226, 230, 231, 242, 242, 244, 249, 262, 263, 266, 276, 277, 279, 283, 306, 309, 310, 320, 338, 345, 346, 360]}}, "density_of_states": {"bin_width_cm-1": 20, "percent_of_modes": [0, 0, 2, 8, 10, 7, 4, 3, 5, 3, 8, 10, 8, 10, 5, 7, 6, 4, 2, 0]}, "mean_frequency_cm-1": 206, "mean_frequency_by_element_cm-1": {"Cu": 113, "Sc": 204, "Sn": 130, "S": 250}, "debye_temperature_of_the_mean_frequency_K": 396, "widest_gap_cm-1": 0, "zero_point_energy_meV_per_atom": 38.4, "vibrational_free_energy_meV_per_atom": {"50 K": 38, "100 K": 35, "200 K": 19, "298 K": -6, "600 K": -127, "1000 K": -346}, "vibrational_entropy_J_per_K_mol_atoms": {"50 K": 2.7, "100 K": 8.9, "200 K": 20.8, "298 K": 29.4, "600 K": 46.0, "1000 K": 58.5}, "isochoric_heat_capacity_J_per_K_mol_atoms": {"50 K": 5.5, "100 K": 13.1, "200 K": 20.4, "298 K": 22.7, "600 K": 24.3, "1000 K": 24.7}, "isochoric_specific_heat_at_298_K_J_per_g_K": 0.447, "mean_on_site_force_constant_N_per_m": {"Cu": 56, "Sc": 132, "Sn": 156, "S": 127}, "rms_displacement_along_one_axis_at_298_K_Å": {"Cu": 0.115, "Sc": 0.095, "Sn": 0.09, "S": 0.087}, "rms_displacement_along_one_axis_at_0_K_Å": {"Cu": 0.052, "Sc": 0.049, "Sn": 0.038, "S": 0.05}, "rms_displacement_by_axis_at_298_K_Å": {"Cu": {"a": 0.129, "b": 0.102, "c": 0.112}, "Sc": {"a": 0.089, "b": 0.097, "c": 0.1}, "Sn": {"a": 0.096, "b": 0.082, "c": 0.09}, "S": {"a": 0.089, "b": 0.085, "c": 0.089}}}, "structure": {"cell": {"a": 7.334, "b": 7.448, "c": 10.45}, "sites": [["Cu", "4e", 0, 0.25, 0.6342], ["Sc", "4c", 0.25, 0.25, 0.25], ["Sn", "4a", 0, 0, 0], ["S", "8h", 0, 0.0084, 0.2461], ["S", "8i", 0.2463, 0.25, 0.0006]], "relaxed_in": "r²SCAN", "starting_structure": "a calculated one from the Alexandria database"}, "ground_state": {"method": "r²SCAN", "program": "dft", "energy_above_hull_meV_per_atom": 3, "magnetic_order": "none"}, "notes_on_the_results": {"notes": ["For the interpolation, each force constant is shared among its pair's periodic images, with weights that fall as the seventh power of their distance, and the shares are then adjusted to meet Born and Huang's conditions of rotational invariance and zero stress. That leaves the modes at the superlattice's own wavevectors as they were calculated.", "With so small a gap the electrons are smeared by 0.15 eV, as a metal's are, which can put some of them across it.", "The band gap in r²SCAN is too small for Born charges, so the LO–TO splitting is left out near Γ, and the top of each band of modes may be too low. So may the highest frequency, and any gap between the bands may be too wide or not be real.", "The zone's boundary is listed only where a wave doubles the cell. The softest mode there has 37% of its kinetic energy on Sn, 26% on S, 26% on Cu and 12% on Sc, and moves the atoms mostly along a. Sn moves furthest.", "The spectrum has no gap wider than 6 cm⁻¹.", "The dispersion's lines are in the reciprocal axes of the conventional cell, and run from Γ up to the wave that doubles the primitive cell. A point with * is interpolated, which is least sure for the lowest branches, and can make a real mode imaginary, or an imaginary one real. Without the LO–TO splitting, its longitudinal modes may be too low at ζ = 0, and any interpolated point is less sure."]}, "run_times": {"this_property": ["r²SCAN single point (14 atoms, 128 k-points): 23 s on 4 vCPUs (AMD EPYC).", "r²SCAN single point, 64 runs: from 13 s (14 atoms, 128 k-points) to 52 s (28 atoms, 64 k-points) on 16 vCPUs (AMD EPYC), summing to 36 min.", "phonopy, phonon spectrum and thermal properties from given force constants (14 atoms): 3 s on 4 vCPUs (AMD EPYC).", "phonopy, phonon spectrum and thermal properties from given force constants (14 atoms): 2 s on 1 vCPU (Intel Xeon).", "phonopy, phonon density of states from given force constants (14 atoms): 1 s on 1 vCPU (Intel Xeon).", "phonopy, phonon dispersion from given force constants (14 atoms): 1 s on 1 vCPU (Intel Xeon).", "Together these used 9.5 vCPU-hours."]}}